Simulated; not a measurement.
{"formula": "Co3Ni12Ir", "space_group": "P4/mmm", "property": "orbital make-up of the electronic states", "method": {"name": "r²SCAN, with Löwdin's projections of the states", "program": "our DFT code", "known_error": "In our tests on 61 crystals, our DFT code and VASP agreed within 0.05 eV on a centre and 1 point on a share nine times in ten, but another choice of orbitals often changes a share by 10 to 60% of itself, and typically moves a centre by 0.1 eV, or by 0.3 for an early metal's d and 0.7 for a metal's p."}, "notes": ["Our DFT code projects the states on free atoms' orbitals, made orthogonal by Löwdin's method, and our own script averages over energy, so counts and shares are approximate.", "A shell's centre is the mean energy of the middle 80% of its filled states, over all its element's atoms, and its marks are the means around their 10% and 90% points. Its count includes its share of the bonds, so a formally empty shell has one too.", "Energies are from the Fermi level, and states are counted down to −12 eV. A shell may have gaps between its marks, so its centre is a mean and needn't be a level. Weight in a distant band can pull a mark far out, and the centre too.", "Densities of states are of both spins, and are converged to about 5%, except beside narrow peaks and in dips. Those at the Fermi level are averaged over about 0.1 eV, so beside a steep edge they take in its tail.", "The rest of the states lies in shells that aren't named, such as most elements' outer s, or in no orbital, as between the atoms. Most metals' empty p shells aren't projected on, so their neighbours' counts and shares take in part of that weight.", "These states are calculated without spin–orbit coupling, which would split Ir 5d.", "The remaining notes are on the crystal's structure and ground state.", "r²SCAN puts the magnetic metals Cr, Fe and Co too low in energy beside many of their compounds, so one that has been made can seem unstable, most of all where that element is among its competing phases.", "The magnetic orders were compared without spin–orbit coupling, which is strong on Ir, and can change which is lowest.", "r²SCAN can give a metal moments that are too large, or that the real one lacks, and can choose the wrong order."], "structure": {"cell": {"a": 3.559, "c": 13.758}, "sites": [["Co", "1a", 0, 0, 0], ["Co", "2g", 0, 0, 0.2446], ["Ni", "1c", 0.5, 0.5, 0], ["Ni", "1d", 0.5, 0.5, 0.5], ["Ni", "2h", 0.5, 0.5, 0.2456], ["Ni", "4i", 0, 0.5, 0.1226], ["Ni", "4i", 0, 0.5, 0.3677], ["Ir", "1b", 0, 0, 0.5]], "relaxed_in": "r²SCAN", "starting_structure": "a calculated one from the Alexandria database"}, "values": {"filled_shells": {"Co 3d": {"electrons_per_atom": 7.7, "centre_eV": -3.08, "lower_mark_eV": -5.1, "upper_mark_eV": -0.9}, "Ni 3d": {"electrons_per_atom": 8.8, "centre_eV": -2.46, "lower_mark_eV": -4.5, "upper_mark_eV": -0.9}, "Ir 5d": {"electrons_per_atom": 8.1, "centre_eV": -3.45, "lower_mark_eV": -5.7, "upper_mark_eV": -0.6}}, "states_at_the_fermi_level_per_eV_per_atom": 1.08, "mean_states_per_eV_per_atom_in_ranges_from_the_fermi_level": {"−1.5 to 0 eV": 1.47, "−0.3 to 0 eV": 0.91, "0 to 0.3 eV": 1.25, "0 to 1.5 eV": 0.83}, "shares_at_the_fermi_level_percent": {"Ni 3d": 68, "Co 3d": 19, "Ir 5d": 5, "the rest": 8}, "states_at_the_fermi_level_per_eV_per_atom_of_its_element": {"Co 3d": 1.08, "Ni 3d": 0.97, "Ir 5d": 0.95}}, "ground_state": {"method": "r²SCAN", "program": "our DFT code", "energy_above_hull_meV_per_atom": 31, "magnetic_order": "ferromagnetic"}, "notes_on_the_results": {"notes": ["Within 1.5 eV of the Fermi level the density of states, per eV and atom and averaged over about 0.1 eV, is highest (2.82) at −1.40 eV. Within 1.5 eV of the Fermi level it is lowest (0.31) at the upper end of that range."]}, "run_times": {"this_property": ["Our DFT code, r²SCAN single point with density of states (16 atoms, 300 k-points, 1,620-point k-mesh for the density of states, spin-polarised): 2.4 min on 16 vCPUs (Intel Xeon)."]}}